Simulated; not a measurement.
{"formula": "CoPt4", "space_group": "I4/mmm", "property": "magnetic moments under pressure", "method": {"name": "r²SCAN, from cells of slightly less and more volume with the shape and atoms relaxed, at 0 K", "program": "dft", "known_error": "In our tests of r²SCAN on three strongly magnetic metals, the net moment's fall with pressure was within 12% of the measured one in two of them, but three times too small in YFe₂, and in 29 crystals whose d ln m/d ln V was 1 or more, another meta-GGA found no magnetic order in half, and typically differed by a factor of two in the rest."}, "notes": ["The values leave out spin–orbit coupling.", "The remaining notes are on the crystal's structure and ground state.", "r²SCAN puts the magnetic metals Cr, Fe and Co too low in energy beside many of their compounds, so one that has been made can seem unstable, most of all where that element is among its competing phases.", "r²SCAN can give a metal moments that are too large, or that the real one lacks, and can choose the wrong order."], "values": {"log_moment_slope_with_log_volume": 0.61, "hydrostatic_bulk_modulus_GPa": 252}, "structure": {"cell": {"a": 2.726, "c": 19.554}, "sites": [["Co", "2a", 0, 0, 0], ["Pt", "4e", 0, 0, 0.1976], ["Pt", "4e", 0, 0, 0.4086]], "relaxed_in": "r²SCAN", "starting_structure": "a calculated one from the Alexandria database"}, "ground_state": {"method": "r²SCAN", "program": "dft", "energy_above_hull_meV_per_atom": 31, "magnetic_order": "ferromagnetic"}, "notes_on_the_results": {"notes": ["With 2% less and more volume (steps of 0.02 in ln V), and the shape and atoms relaxed, in the same magnetic order, the pressure changes by +5.31 and −4.76 GPa, which is a bulk modulus of 252 GPa. Each 1% of volume changes a by 0.29% and c by 0.41%.", "The integral of the spin density's size, which is 0.76 μB per atom, changes by −1.33% when squeezed and by +1.12% when stretched, so d ln m/d ln V is 0.61. The net moment changes by −0.044 and +0.038 μB per formula unit."]}, "run_times": {"this_property": ["r²SCAN relaxation in a fixed cell, 5 runs (5 atoms, 1,323 k-points, spin-polarised): from 9 s (2 steps) to 38 s (3 steps) on 16 vCPUs, summing to 97 s."]}}